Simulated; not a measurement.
{"material": "amorphous SiO₂/largely crystalline HfO₂ with an oxide layer of 75% Sn and 25% Sr", "family": "dipole layers between amorphous silica and largely crystalline hafnia", "design": {"dopant": "Sr", "codopant": "Sn", "share": 75}, "added_cations_1e14_per_cm2": {"Sn": 5.44, "Sr": 1.81}, "method": "Learned potentials made this structure. NEP89 quenched the two films, and PET-MAD relaxed them, and then, with every mass set to 25 u, melted the middle of the stack at 5000 K, held it at 3200 K for 4.5 ps, cooled it to 1400 K in 9 ps and then to 100 K, and relaxed it. r²SCAN at 500 eV (PAW, Γ point, dipole correction) then relaxed it for up to 12 steps, towards 0.12 eV/Å. Atoms tagged 0 stayed where the potentials put them, and those tagged 2 moved as one body. The undoped stacks' and crystalline oxides' values were calculated beforehand in the DFT code, with the same PAW files. A threshold shift is the vacuum step of a blank, which is the same stack with a layer of HfO₂, less this stack's.", "check_against_measurements": "This method missed its check: for six elements, differences between mean shifts were 0.32 V off, where 0.25 was allowed and predicting no change gives 0.44. That supports a large change's direction, and not its size. The other quantities are unchecked. No measured shift was compared for Sn. Measured with Sr alone, in other stacks: the most negative of five caps of unknown dose (Kirsch et al., Applied Physics Letters, 2008), whose shifts were 0.25 to 0.6 V in size (Sivasubramani et al., VLSI Symposium 2007).", "limits": "There is no silicon channel, gate metal or fixed charge, and the layer was put at the interface by hand. The potentials have no explicit long-range electrostatics. PET-MAD's energies favour large dipoles more than r²SCAN's do, so it probably exaggerates differences between layers. The slab's free faces can set its gap. The melt's height is fixed by an assumed volume for each oxide, which the added thickness mostly repeats.", "note": "This is one small glass. Its step scatters from glass to glass by 0.6 to 1.2 V, depending on the layer, so only the mean of many is a prediction. A state's shares are as the DFT code divides it among the atoms, and another division would give other shares.", "zero_of_the_shifts": "The blank only adds HfO₂ to HfO₂, which should shift nothing, yet its vacuum step lies 0.26 ± 0.05 V from that of the stack with no layer, for an unknown cause. So the zero of these shifts is unsure by about that much, and those from the blank were mostly more negative than the measured ones.", "threshold_shift_of_all_cells_V": {"mean": -0.288, "standard_error": 0.073, "cells": 123, "mean_from_the_stack_with_no_layer": -0.022}, "r2SCAN": {"vacuum_step_hafnia_less_silica_eV": -1.215, "slab_gap_eV": 3.069, "highest_filled_state_shares": {"O": 0.94, "Si": 0.05, "Hf": 0.0, "Sn": 0.0, "Sr": 0.01}, "lowest_empty_state_shares": {"O": 0.61, "Si": 0.02, "Hf": 0.05, "Sn": 0.29, "Sr": 0.02}, "threshold_shift_V": -0.334, "largest_force_left_eV_per_angstrom": 0.052, "dopants": {"Sn": {"effective_coordination_number": 5.0, "oxygen_bond_angstrom": 2.034, "share_of_its_oxygens_on_Si": 0.24, "share_of_its_oxygens_on_Hf": 0.52}, "Sr": {"effective_coordination_number": 4.08, "oxygen_bond_angstrom": 2.498, "share_of_its_oxygens_on_Si": 0.4, "share_of_its_oxygens_on_Hf": 0.4}}, "Si_O_Si_bridges": 45, "oxygens_on_one_Si": 6, "O_O_bonds": 0}, "structure_from_the_learned_potentials": {"cell_angstrom": [10.5, 10.5, 29.0], "elements": "O O Si O O O O O O O Si O O O Si Si O O Si Si O O Si Si O O Si O Si Si O Si Si Si Si Si O Si Si O Si O Si O O O O O Si O O O O O O Si O O O O O O O Si O O Si O O O O O Hf O O Hf O O O O O Hf Hf Hf O Hf O O O O Hf O O O Hf O O Hf Hf O O O O O O O Hf O O O Hf Hf Hf O O O O O O O O Hf O O O Hf Hf Hf O Hf O Hf O O Hf O O O O Hf Hf Hf O O O Sn Sn O O O O Sn O O O O O O Sr O O Sr Sn Sn Sn O", "tags": "0101110100101101000010010111110001110000000001010000111101111101111110002112122122111122222122111122112112122111211221212211211212222112112212211111111111111111111111", "positions_angstrom": [[8.918, 8.432, 8.227], [4.536, 3.583, 15.974], [9.775, 1.052, 6.993], [7.422, 9.845, 9.974], [9.81, 8.72, 10.678], [5.126, 0.571, 10.799], [4.837, 8.443, 7.825], [0.618, 7.08, 12.489], [6.283, 1.078, 8.441], [0.777, 1.049, 6.406], [7.731, 6.589, 11.744], [5.702, 6.305, 5.397], [0.22, 0.66, 11.01], [4.736, 6.465, 9.765], [7.134, 6.383, 6.269], [1.067, 0.434, 12.341], [3.78, 4.45, 5.142], [2.109, 9.531, 5.281], [1.842, 8.138, 6.123], [5.511, 2.351, 7.795], [8.669, 7.586, 12.696], [2.535, 3.349, 7.096], [4.111, 5.93, 5.792], [9.334, 4.436, 10.246], [6.579, 3.515, 7.572], [6.585, 0.653, 14.103], [0.177, 1.734, 9.834], [3.997, 5.912, 13.87], [10.084, 8.28, 12.208], [8.451, 8.632, 9.751], [4.159, 5.885, 7.416], [8.142, 3.76, 7.295], [2.794, 3.078, 8.665], [1.034, 3.304, 13.84], [3.744, 5.392, 10.508], [1.107, 5.751, 11.692], [8.94, 2.442, 6.694], [2.239, 0.499, 5.979], [9.228, 8.556, 6.636], [8.087, 7.658, 5.867], [5.133, 6.892, 8.26], [8.111, 5.044, 6.27], [3.501, 2.99, 5.831], [4.367, 2.756, 8.864], [4.866, 2.257, 6.321], [7.377, 1.871, 10.868], [2.849, 6.98, 5.474], [2.812, 4.439, 9.575], [3.508, 9.333, 8.155], [3.264, 0.193, 7.26], [6.653, 6.576, 7.811], [2.259, 8.384, 7.692], [7.691, 7.286, 10.286], [2.576, 6.223, 11.25], [1.137, 4.42, 12.653], [3.894, 10.089, 11.132], [0.204, 7.961, 6.179], [9.996, 2.998, 10.604], [8.292, 5.024, 11.42], [6.304, 6.521, 12.471], [4.472, 9.027, 12.227], [2.586, 0.233, 11.859], [8.663, 4.085, 8.806], [6.606, 0.777, 10.053], [3.362, 9.502, 9.733], [0.09, 5.481, 10.419], [5.265, 5.377, 13.027], [1.672, 2.112, 9.296], [1.802, 6.14, 16.328], [9.102, 10.183, 6.384], [2.8, 1.732, 5.048], [9.939, 0.973, 8.613], [10.314, 7.963, 23.525], [5.137, 10.303, 20.319], [8.656, 2.542, 20.084], [6.813, 2.715, 23.527], [1.514, 5.103, 20.2], [1.566, 4.008, 23.899], [3.314, 1.24, 22.138], [5.084, 7.794, 20.077], [10.312, 9.214, 21.941], [3.314, 2.714, 23.525], [5.051, 1.067, 18.718], [10.355, 8.914, 19.822], [3.344, 7.504, 18.275], [8.607, 6.378, 18.473], [8.564, 1.569, 23.952], [3.314, 6.491, 22.14], [6.815, 6.49, 22.139], [8.562, 9.258, 23.899], [8.564, 5.378, 22.426], [8.54, 10.33, 20.225], [10.315, 6.492, 22.136], [1.563, 1.567, 23.95], [1.69, 1.01, 18.572], [8.631, 0.29, 16.502], [3.327, 10.281, 18.458], [10.294, 3.719, 19.8], [3.314, 7.964, 23.526], [5.063, 1.568, 23.951], [1.572, 10.315, 20.323], [10.345, 4.949, 18.112], [10.313, 1.241, 22.139], [6.843, 2.096, 18.456], [5.762, 8.908, 15.381], [5.064, 6.818, 23.951], [5.039, 6.324, 18.574], [6.813, 9.213, 21.943], [10.313, 3.965, 21.945], [8.625, 7.813, 20.03], [6.828, 8.846, 19.827], [8.565, 1.015, 18.564], [6.815, 7.963, 23.526], [10.288, 7.562, 18.091], [1.535, 7.788, 19.963], [5.06, 4.009, 23.9], [8.56, 4.01, 23.901], [5.011, 2.573, 20.124], [6.814, 1.241, 22.139], [5.038, 5.098, 20.275], [8.566, 6.817, 23.952], [5.064, 0.128, 22.426], [6.847, 7.363, 18.314], [3.299, 4.998, 18.281], [3.313, 3.964, 21.941], [3.294, 3.716, 19.798], [6.811, 3.597, 19.857], [1.562, 0.128, 22.424], [6.581, 4.745, 18.224], [5.063, 5.378, 22.427], [5.063, 9.258, 23.9], [8.562, 0.129, 22.426], [6.813, 3.963, 21.943], [3.374, 2.29, 18.196], [3.315, 8.861, 19.856], [1.562, 9.258, 23.897], [10.444, 10.346, 18.36], [8.563, 5.112, 20.134], [3.314, 9.212, 21.942], [10.314, 2.714, 23.527], [1.621, 6.347, 18.391], [1.563, 5.378, 22.427], [1.562, 6.818, 23.951], [6.744, 10.124, 18.223], [4.665, 4.664, 11.656], [3.424, 1.872, 15.868], [6.756, 10.494, 16.07], [1.705, 1.028, 16.514], [5.117, 1.003, 16.64], [10.147, 3.565, 14.644], [8.343, 5.536, 16.483], [4.998, 9.928, 13.877], [3.484, 0.578, 14.356], [0.259, 9.604, 13.03], [0.921, 1.741, 13.306], [1.482, 2.565, 19.88], [5.13, 6.038, 16.455], [2.303, 3.442, 14.858], [7.695, 2.617, 13.076], [10.007, 2.462, 17.918], [6.222, 4.431, 13.961], [0.219, 9.7, 15.972], [3.393, 5.258, 15.646], [9.466, 3.823, 16.483], [6.447, 4.527, 16.089], [7.714, 3.0, 15.878]]}, "structure_after_r2SCAN": {"cell_angstrom": [10.5, 10.5, 29.0], "elements": "O O Si O O O O O O O Si O O O Si Si O O Si Si O O Si Si O O Si O Si Si O Si Si Si Si Si O Si Si O Si O Si O O O O O Si O O O O O O Si O O O O O O O Si O O Si O O O O O Hf O O Hf O O O O O Hf Hf Hf O Hf O O O O Hf O O O Hf O O Hf Hf O O O O O O O Hf O O O Hf Hf Hf O O O O O O O O Hf O O O Hf Hf Hf O Hf O Hf O O Hf O O O O Hf Hf Hf O O O Sn Sn O O O O Sn O O O O O O Sr O O Sr Sn Sn Sn O", "tags": "0101110100101101000010010111110001110000000001010000111101111101111110002112122122111122222122111122112112122111211221212211211212222112112212211111111111111111111111", "positions_angstrom": [[8.918, 8.432, 8.227], [4.701, 3.249, 15.767], [9.775, 1.052, 6.993], [7.46, 9.827, 9.978], [9.836, 8.604, 10.653], [5.155, 0.494, 10.793], [4.837, 8.443, 7.825], [0.6, 6.915, 12.484], [6.283, 1.078, 8.441], [0.777, 1.049, 6.406], [7.734, 6.523, 11.723], [5.702, 6.305, 5.397], [0.243, 0.563, 10.966], [4.746, 6.47, 9.762], [7.134, 6.383, 6.269], [1.098, 0.29, 12.281], [3.78, 4.45, 5.142], [2.109, 9.531, 5.281], [1.842, 8.138, 6.123], [5.511, 2.351, 7.795], [8.67, 7.514, 12.681], [2.535, 3.349, 7.096], [4.111, 5.93, 5.792], [9.36, 4.38, 10.239], [6.579, 3.515, 7.572], [6.828, 0.301, 13.905], [0.192, 1.691, 9.839], [4.057, 5.623, 13.801], [10.103, 8.142, 12.172], [8.455, 8.589, 9.752], [4.159, 5.885, 7.416], [8.142, 3.76, 7.295], [2.794, 3.078, 8.665], [1.142, 3.144, 13.747], [3.775, 5.365, 10.478], [1.172, 5.63, 11.665], [8.94, 2.442, 6.694], [2.239, 0.499, 5.979], [9.228, 8.556, 6.636], [8.087, 7.658, 5.867], [5.133, 6.892, 8.26], [8.111, 5.044, 6.27], [3.501, 2.99, 5.831], [4.367, 2.756, 8.864], [4.866, 2.257, 6.321], [7.384, 1.856, 10.823], [2.849, 6.98, 5.474], [2.809, 4.456, 9.535], [3.508, 9.333, 8.155], [3.264, 0.193, 7.26], [6.653, 6.576, 7.811], [2.259, 8.384, 7.692], [7.669, 7.26, 10.284], [2.625, 6.183, 11.267], [1.29, 4.263, 12.57], [3.929, 9.997, 11.1], [0.204, 7.961, 6.179], [9.971, 2.922, 10.623], [8.337, 4.993, 11.395], [6.318, 6.413, 12.457], [4.521, 8.834, 12.067], [2.61, 0.09, 11.829], [8.663, 4.085, 8.806], [6.619, 0.744, 10.036], [3.337, 9.485, 9.712], [0.159, 5.372, 10.391], [5.338, 5.181, 12.934], [1.677, 2.115, 9.312], [1.908, 5.866, 16.156], [9.102, 10.183, 6.384], [2.8, 1.732, 5.048], [9.939, 0.973, 8.613], [10.458, 7.55, 23.296], [5.299, 9.911, 20.086], [8.813, 2.145, 19.865], [6.957, 2.302, 23.298], [1.674, 4.706, 19.971], [1.71, 3.595, 23.67], [3.457, 0.827, 21.909], [5.232, 7.411, 19.88], [10.456, 8.801, 21.712], [3.457, 2.301, 23.296], [5.206, 0.677, 18.488], [10.491, 8.539, 19.607], [3.485, 7.112, 18.099], [8.739, 6.016, 18.289], [8.708, 1.156, 23.723], [3.457, 6.078, 21.911], [6.958, 6.077, 21.91], [8.706, 8.845, 23.67], [8.708, 4.965, 22.198], [8.687, 9.939, 19.996], [10.458, 6.079, 21.907], [1.706, 1.154, 23.721], [1.838, 0.609, 18.335], [8.804, -0.062, 16.287], [3.484, 9.896, 18.241], [10.435, 3.322, 19.586], [3.458, 7.551, 23.298], [5.207, 1.155, 23.722], [1.717, 9.922, 20.089], [10.468, 4.588, 17.915], [10.457, 0.828, 21.91], [6.997, 1.718, 18.24], [5.922, 8.567, 15.16], [5.208, 6.405, 23.722], [5.188, 5.96, 18.386], [6.956, 8.8, 21.714], [10.456, 3.552, 21.716], [8.769, 7.425, 19.83], [6.972, 8.469, 19.61], [8.722, 0.638, 18.337], [6.959, 7.55, 23.297], [10.419, 7.202, 17.883], [1.664, 7.405, 19.76], [5.203, 3.596, 23.671], [8.704, 3.597, 23.672], [5.136, 2.182, 19.878], [6.958, 0.828, 21.91], [5.153, 4.698, 20.045], [8.71, 6.404, 23.723], [5.207, -0.286, 22.197], [6.985, 6.997, 18.117], [3.421, 4.602, 17.999], [3.457, 3.551, 21.712], [3.427, 3.332, 19.551], [6.949, 3.198, 19.634], [1.706, -0.285, 22.195], [6.721, 4.374, 18.021], [5.207, 4.965, 22.198], [5.207, 8.845, 23.671], [8.706, -0.284, 22.197], [6.957, 3.55, 21.714], [3.515, 1.912, 17.935], [3.459, 8.475, 19.642], [1.705, 8.845, 23.668], [10.592, 9.973, 18.138], [8.7, 4.714, 19.922], [3.458, 8.799, 21.713], [10.458, 2.301, 23.298], [1.734, 5.988, 18.198], [1.706, 4.965, 22.198], [1.706, 6.405, 23.722], [6.912, 9.748, 17.992], [4.727, 4.557, 11.532], [3.577, 1.551, 15.704], [6.932, 10.135, 15.865], [1.878, 0.596, 16.282], [5.279, 0.632, 16.424], [10.232, 3.456, 14.476], [8.453, 5.227, 16.292], [5.19, 9.654, 13.697], [3.738, 0.398, 14.116], [0.305, 9.459, 12.974], [0.976, 1.59, 13.24], [1.624, 2.172, 19.629], [5.269, 5.73, 16.288], [2.376, 3.184, 14.81], [7.878, 2.39, 13.018], [10.133, 2.108, 17.681], [6.349, 4.214, 13.787], [0.353, 9.252, 15.778], [3.51, 4.921, 15.571], [9.562, 3.514, 16.315], [6.572, 4.221, 15.886], [7.839, 2.684, 15.684]]}, "run_times": ["melt and quench of 2 cells with the learned potential PET-MAD, 64 runs (166 atoms): 2,169 to 5,450 s each on 4 vCPUs (AMD EPYC, Intel Xeon).", "r²SCAN relaxation, 127 runs (166 atoms): 110 to 1,096 s each on 16 vCPUs (AMD EPYC, Intel Xeon).", "HSE06 single point, 4 runs (166 atoms): 696 to 1,161 s each on 16 vCPUs (Intel Xeon)."]}